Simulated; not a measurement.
{"film": "amorphous In–Zn oxide (In:Zn = 1:1)", "defect": "an oxygen vacancy", "series": "Oxygen vacancies in amorphous In–Zn oxide (In:Zn = 1:1), from site to site", "method": "Plane-wave PAW DFT in our DFT code, at the one k-point (¼, ¼, ¼) and at the film's own fixed lattice. r²SCAN found the structures, with the middle of a smooth cutoff at 330 eV in the searches and then at 540 eV. HSE06, DD-PBE0 and HISS are single points at those structures, at 510 eV. DD-PBE0 has 1/ε∞ = 0.248 of exact exchange, by the film's calculated ε∞, and HISS is a double range-separated hybrid. An even number of electrons was relaxed without spin, and then tested for a lower magnetic state in r²SCAN, but in the hybrids only at saddles with a narrow gap. \"HSE06, relaxed\" is no single point, but has each structure converged again in HSE06. At each charge DFT relaxed starting structures about the site, and for a full shell that stayed there a learned potential proposed more. The lowest form at the site was taken, which needn't be the lowest in the cell. Where hops were searched, it then settled, step by step, into any lower minimum that it reaches with its electrons kept, either over less than 0.2 eV or, if that minimum is no hop away, by a way no higher than its lowest hop. Values are for the settled form unless they say otherwise. A vacancy lies at that O site of the perfect film which is left over when all O are matched to those by the least movement, so it can move while trapped electrons stay on some of the same metals. An ionised one often settles at another site, and its main level then includes that move. Annealing, which wasn't done, would let an ionised one find lower sites and the glass close up further about it, and so raise its levels. A formation energy has the Fermi level at the conduction edge, counts O from ½O₂ and H from ½H₂ at rest, and has Kumagai and Oba's correction for a charge's images. A level (q/q′) is the Fermi level at which those charges tie. Levels are counted from the same method's conduction edge in the perfect cell, with its atoms at rest, so a negative one is in the gap and a positive one in the band. That edge is at Γ, from a 2×2×2 mesh. Electrons that spread over more than a quarter of the atoms are the band's, and give no value. Atoms' shares and charges, lengths and harmonic wavenumbers are r²SCAN's. A free energy adds the ideal gas and three modes for each atom that comes or goes, and no other change in the film's vibrations or edges. To see whether the glass itself had relaxed, each full shell's form was undone, with any missing O put back in the best of up to 25 holes. A form one hop away wasn't, and may include such a gain. It's the end of one of the lowest few hops, and others may end lower. In, Ga and Zn count as bonded to O within 2.65, 2.35 and 2.5 Å, and to H within 2.45, 2.2 and 2.25. A bond to O is broken or made if it passes that by 0.15 Å on both sides. Coordinates are in Å from the O, the vacant site, the H or the middle of two H.", "film's_making": "The film is modelled by 7 cubic, periodic and stoichiometric cells of 162 atoms, with no surface and no hydrogen of their own. A learned potential cooled each from a melt, at 10 K/ps from 1,900 to 700 K, at no pressure. 5 more of this film's cells were dropped for beginning to crystallise. r²SCAN relaxed the cells to zero pressure, though a cube keeps a shear stress of about 1 GPa, and aged them: it put a vacancy (neutral, and +2) or a proton at each O, or a hydride beside each metal atom, relaxed, undid that and relaxed again, and kept any form that was over 0.04 eV lower with no O–O or metal–metal bond. A wider search can still find lower ones. A sputtered or ALD film isn't made so, and its structure may differ.", "known_errors": "At 34 sites r²SCAN's search was repeated with twice the effort and another seed. Of their 60 forms, 49 kept their energy within 0.05 eV. Seven came out lower, by up to 0.4 eV (about 30% of r²SCAN's gap), and four higher, by up to 0.75. Forms in five compositions were relaxed again in cells eight times as large, in r²SCAN at the lower cutoff and with no new search. Some bare vacancies then gave their electrons to the band, and fell by 0.4 to 1.5 eV (30% of r²SCAN's gap or more), so the small cell can hold forms that a film wouldn't. They were all three neutral ones whose filled level lay within 0.3 eV of the conduction edge, three of 13 from there to 0.7, and seven of nine at +1 within 0.6, but none of 13 deeper forms. With electrons kept at the defect, 39 levels moved by 0.05 eV (root mean square; 4% of that gap), and 81 formation energies by 0.06, but 20 others, in which more than five atoms move over 0.5 Å, by 0.18 (15%). At the same structures, 16 r²SCAN levels differed in VASP by 0.04 eV, and 40 formation energies by 0.07 (root mean squares; 3 and 5% of the gap). From each method's conduction edge, 29 levels lay on average 0.57 eV higher in r²SCAN than in the RPA with G₀W₀'s edge, and 0.40 higher in HSE06 (19 and 14% of G₀W₀'s gap). DD-PBE0's and HISS's differed from the RPA's by 2 and 5% of it (root mean squares), though their gaps are 17% wider. Where the ionised vacancy barely stays at its site, how far it settles depends on the search. ", "lab_check": "We found no measured thermodynamic level or formation energy of this defect in an amorphous film, so those and their trends with composition are unchecked. In crystalline ZnO, each method makes the vacancy deep, with no stable +1 charge, as is observed. Its filled level's depth there was 32% (1.0 eV) less than its absorption peak's energy in HSE06, which misses our bar of 0.8 eV, and 9 to 11% less in DD-PBE0 and HISS. With no bar set, 53 neutral vacancies' filled levels in amorphous InGaZnO₄ were compared with the mean optical depths of states in two sorts of transistor, which were put down to vacancies only by comparison with DFT. On average HSE06's were 17 and 31% too shallow, DD-PBE0's 36 and 13% too deep, and HISS's within 15%. HSE06's gap of amorphous InGaZnO₄ is 21% under measured ones, and DD-PBE0's and HISS's are 8 to 9% over.", "cell": {"atoms": "In36 Zn36 O90", "side_Å": 12.68, "film's_density_g/cm³": 6.32}, "site": "cell 3, site 123 (InZn3), an O that was chosen at random, apart from its cell's others", "that_O_in_the_perfect_film": {"its_metals_(and_how_many_O_each_has)": "Zn at 1.97 Å (4 O), Zn at 1.98 Å (4 O), Zn at 2.02 Å (5 O), In at 2.21 Å (6 O)", "Bader_charge_e": -1.29, "electron's_potential_energy_over_the_mean_at_O_eV": 0.19, "atoms_within_3.5_Å_xyz": "O 0.00 0.00 0.00; Zn -0.04 -1.81 -0.78; Zn 1.47 1.26 -0.43; Zn 0.92 -0.66 1.68; In -1.22 1.47 1.11; O 0.77 2.48 1.05; O -0.66 0.22 2.79; Zn -2.82 -0.37 -0.83; O 2.62 -1.29 0.57; O -1.80 -1.80 -1.62; O 1.40 -1.88 -2.14; O -3.01 0.19 1.02; O 0.58 -2.53 1.95; O 1.07 2.36 -2.05; O -1.58 2.86 -0.49; In -0.92 2.12 -2.49; O 3.12 0.63 -1.33"}, "cell's_gap_eV": {"r²SCAN": 0.83, "HSE06": 1.87, "DD-PBE0": 2.53, "HISS": 2.76, "HSE06, relaxed": 1.94}, "calculated_static_permittivity_in_the_correction": 14.6, "charges": [{"charge": "+2", "starting_structures": "29, of which 4 went to another place or bonding", "film's_change": {"furthest_move": "O by 1.13 Å", "move_over_0.5_Å": "1 O and 2 Zn", "bonds_broken": "1 In–O and 1 Zn–O", "bonds_made": "3 Zn–O"}, "atoms_within_3.5_Å_xyz": "Zn 1.11 -0.57 1.89; Zn -0.16 -2.25 -0.36; Zn 1.94 1.50 -0.31; In -1.36 1.68 1.23; O 0.78 2.27 1.02; O -0.57 0.26 2.61; O 2.53 -1.15 0.60; O 1.13 -1.85 -1.91; O 0.41 -2.36 1.68; Zn -2.85 -0.43 -0.81; O -2.08 -2.17 -0.60; O -2.98 0.32 1.01; O 1.11 2.32 -1.96; O -1.55 2.86 -0.49; O -2.33 0.65 -2.30; In -0.87 2.13 -2.50", "formation_energy_eV": {"r²SCAN": 2.68, "HSE06": 2.8, "DD-PBE0": 3.4, "HISS": 3.85, "HSE06, relaxed": 2.85}, "of_which_the_images'_correction_in_r²SCAN_eV": 0.44, "a_lower_form_one_hop_away": {"hop": "the vacancy moves", "barrier_in_r²SCAN_eV": 0.38, "formation_energy_eV": {"r²SCAN": 1.42, "HSE06": 1.33, "DD-PBE0": 1.93, "HISS": 2.1, "HSE06, relaxed": 1.35}}}, {"charge": "+1", "starting_structures": "4, of which 4 gave electrons to the conduction band", "no_form": "r²SCAN found none here, and the hybrids weren't tried."}, {"charge": "0", "starting_structures": "39, of which 23 gave electrons to the conduction band", "trapped_electrons": {"of_the_highest_filled_level": "Zn with 2 O has 17% (and gains 0.60 e), Zn with 3 O has 11% (and gains 0.36 e), Zn with 4 O has 9% (and gains 0.20 e)", "closest_of_those_metals": "Zn–Zn at 2.59 Å, against 3.43 in the perfect film"}, "film's_change": {"furthest_move": "Zn by 0.81 Å", "move_over_0.5_Å": "1 Zn and 1 O", "bonds_broken": "3 Zn–O", "bonds_made": "1 Zn–O"}, "atoms_within_3.5_Å_xyz": "Zn -0.04 -0.99 -0.92; Zn 1.29 1.18 -0.41; Zn 0.92 -0.67 1.53; In -1.25 1.55 1.18; O -0.61 0.20 2.70; O 0.74 2.49 1.04; O -1.72 -1.65 -1.64; O 2.65 -1.33 0.57; Zn -2.88 -0.30 -0.85; O 1.31 -1.86 -2.04; O -2.89 0.20 1.00; O 0.57 -2.53 1.90; O 1.02 2.38 -1.99; O -1.60 2.86 -0.46; O 3.01 0.62 -1.30; In -0.97 2.21 -2.51", "trapped_electrons'_Kohn–Sham_level_eV": {"r²SCAN": -0.36, "HSE06": -0.93, "DD-PBE0": -1.57, "HISS": -1.45, "HSE06, relaxed": -0.92}, "formation_energy_eV": {"r²SCAN": 3.88, "HSE06": 3.74, "DD-PBE0": 3.75, "HISS": 4.21, "HSE06, relaxed": 3.73}}], "level_(+2/0)_from_the_conduction_edge_eV": {"r²SCAN": 0.6, "HSE06": 0.47, "DD-PBE0": 0.17, "HISS": 0.18, "HSE06, relaxed": 0.44}, "that_level_with_the_lower_forms_one_hop_away_eV": {"r²SCAN": 1.23, "HSE06": 1.21, "DD-PBE0": 0.91, "HISS": 1.06, "HSE06, relaxed": 1.19}, "stable_charge_at_the_conduction_edge,_before_any_hop": {"r²SCAN": "+2", "HSE06": "+2", "DD-PBE0": "+2", "HISS": "+2", "HSE06, relaxed": "+2"}, "those_methods_agree_on_it": true, "notes": ["At charge 0, r²SCAN's search found a way under 0.2 eV high on which it gives electrons to the conduction band."], "note_on_the_runs": "A run of rough relaxations has up to four, with the time of all and the steps of the longest.", "run_times": ["rough r²SCAN relaxations of a search, in our DFT code, 24 runs (161 to 162 atoms): 57 to 443 s each on 8 vCPUs (AMD EPYC, Intel Xeon).", "relaxations with a learned potential, and not DFT, 2 runs (161 atoms): 5 to 6 s each on one shared H100.", "r²SCAN relaxation and single point, in our DFT code, 4 runs (161 to 162 atoms): 206 to 283 s each on 8 vCPUs (AMD EPYC).", "single points in HSE06, DD-PBE0, HISS, with the search for lower states, in our DFT code, 3 runs (161 to 162 atoms): 37 to 51 s each on one H200.", "HSE06 relaxation and single point, in our DFT code, 3 runs (161 to 162 atoms): 19 to 20 s each on one H200.", "rough r²SCAN relaxations of a search, in our DFT code (161 atoms): 318 s on 4 vCPUs (AMD EPYC).", "the molecule O₂ in each method, in our DFT code (2 atoms): 44 s on one H200.", "r²SCAN force constants by finite differences, in our DFT code (162 atoms): 324 s on 8 vCPUs (AMD EPYC).", "single points in r²SCAN, HSE06, DD-PBE0, HISS, with the search for lower states, in our DFT code (162 atoms): 109 s on one H200.", "single points in HSE06, with the search for lower states, in our DFT code (162 atoms): 41 s on one H200."]}